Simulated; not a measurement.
{"formula": "Zr2VAu", "space_group": "P4/mmm", "property": "Bader charges", "method": {"name": "r²SCAN, with Bader's analysis of the density", "program": "our DFT code", "known_error": "In our tests on over 100 crystals, our DFT code's and VASP's mean charges of an element differed by 0.01 e in the median, and by about 0.3 e at most, in perchlorates, where our DFT code's match a calculation with all the electrons."}, "notes": ["A Bader charge is not an oxidation state: in a salt it's usually smaller, and in an alloy it also counts how the atoms share the space.", "Our own script averages the atoms' charges, and gives any maximum of the density on a bond between two like atoms of a non-metal or metalloid to those atoms.", "Electrons between the atoms, as in an electride, count as an atom's unless the density has a maximum there.", "The values leave out spin–orbit coupling.", "The remaining notes are on the crystal's structure and ground state.", "r²SCAN can give a metal moments that are too large, or that the real one lacks, and can choose the wrong order."], "structure": {"cell": {"a": 3.419, "c": 6.631}, "sites": [["Zr", "2g", 0, 0, 0.2414], ["V", "1c", 0.5, 0.5, 0], ["Au", "1d", 0.5, 0.5, 0.5]], "relaxed_in": "r²SCAN", "starting_structure": "a calculated one from the Alexandria database"}, "values": {"mean_charges_e": {"Zr": 1.03, "V": -0.38, "Au": -1.67}, "mean_basin_volumes_Å3": {"Zr": 16.8, "V": 18.1, "Au": 25.8}}, "ground_state": {"method": "r²SCAN", "program": "our DFT code", "energy_above_hull_meV_per_atom": 41, "magnetic_order": "antiferromagnetic"}, "run_times": {"this_property": ["Our DFT code, r²SCAN single point with Bader charges (8 atoms, 1,350 k-points, spin-polarised): 26 s on 16 vCPUs (Intel Xeon)."]}}